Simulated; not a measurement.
{"formula": "Cr6CN3", "space_group": "P1", "property": "orbital make-up of the electronic states", "method": {"name": "r²SCAN, with Löwdin's projections of the states", "program": "our DFT code", "known_error": "In our tests on 61 crystals, our DFT code and VASP agreed within 0.05 eV on a centre and 1 point on a share nine times in ten, but another choice of orbitals often changes a share by 10 to 60% of itself, and typically moves a centre by 0.1 eV, or by 0.3 for an early metal's d and 0.7 for a metal's p."}, "notes": ["Our DFT code projects the states on free atoms' orbitals, made orthogonal by Löwdin's method, and our own script averages over energy, so counts and shares are approximate.", "A shell's centre is the mean energy of the middle 80% of its filled states, over all its element's atoms, and its marks are the means around their 10% and 90% points. Its count includes its share of the bonds, so a formally empty shell has one too.", "What a shell has below the lowest energy that is counted, as in the 2s bands of N, O and F, is left out, so its count can be short.", "Energies are from the Fermi level, and states are counted down to −12 eV. A shell may have gaps between its marks, so its centre is a mean and needn't be a level. Weight in a distant band can pull a mark far out, and the centre too.", "Densities of states are of both spins, and are converged to about 5%, except beside narrow peaks and in dips. Those at the Fermi level are averaged over about 0.1 eV, so beside a steep edge they take in its tail.", "The rest of the states lies in shells that aren't named, such as most elements' outer s, or in no orbital, as between the atoms. Most metals' empty p shells aren't projected on, so their neighbours' counts and shares take in part of that weight.", "The remaining notes are on the crystal's structure and ground state.", "A non-collinear magnetic order, of which none was calculated, may be lower.", "r²SCAN can give a metal moments that are too large, or that the real one lacks, and can choose the wrong order.", "r²SCAN puts the magnetic metals Cr, Fe and Co too low in energy beside many of their compounds, so this crystal's energy above the hull may be too high."], "structure": {"cell": {"a": 2.815, "b": 4.918, "c": 7.397, "alpha": 83.66, "beta": 89.58, "gamma": 73.86}, "sites": [["Cr", "1a", 0, 0, 0], ["Cr", "1a", 0.0015, 0.0018, 0.3169], ["Cr", "1a", 0.2751, 0.4581, 0.1295], ["Cr", "1a", 0.4813, 0.0769, 0.6529], ["Cr", "1a", 0.7291, 0.5435, 0.7756], ["Cr", "1a", 0.7542, 0.5366, 0.4502], ["C", "1a", 0.6155, 0.7579, 0.1824], ["N", "1a", 0.1128, 0.7743, 0.5942], ["N", "1a", 0.3603, 0.2793, 0.8913], ["N", "1a", 0.3679, 0.2677, 0.3917]], "relaxed_in": "r²SCAN", "starting_structure": "a calculated one, made by putting other elements into a structure from the Materials Project or the Crystallography Open Database and relaxing it with the learned potential PET-OMat"}, "values": {"filled_shells": {"Cr 3d": {"electrons_per_atom": 4.7, "centre_eV": -2.89, "lower_mark_eV": -6.3, "upper_mark_eV": -0.8}, "C 2p": {"electrons_per_atom": 3.4, "centre_eV": -4.42, "lower_mark_eV": -6.6, "upper_mark_eV": -1.5}, "N 2p": {"electrons_per_atom": 4.2, "centre_eV": -5.76, "lower_mark_eV": -7.4, "upper_mark_eV": -2.5}}, "states_at_the_fermi_level_per_eV_per_atom": 0.24, "mean_states_per_eV_per_atom_in_ranges_from_the_fermi_level": {"−1.5 to 0 eV": 0.56, "−0.3 to 0 eV": 0.31, "0 to 0.3 eV": 0.42, "0 to 1.5 eV": 0.59}, "shares_at_the_fermi_level_percent": {"Cr 3d": 85, "N 2p": 6, "C 2p": 3, "the rest": 7}, "states_at_the_fermi_level_per_eV_per_atom_of_its_element": {"Cr 3d": 0.33, "C 2p": 0.066, "N 2p": 0.044}}, "ground_state": {"method": "r²SCAN", "program": "our DFT code", "energy_above_hull_meV_per_atom": 172, "magnetic_order": "antiferromagnetic"}, "notes_on_the_results": {"notes": ["Within 1.5 eV of the Fermi level the density of states, per eV and atom and averaged over about 0.1 eV, is highest (0.87) at −1.30 eV. Within 1.5 eV of the Fermi level it is lowest (0.22) at −0.05 eV.", "The remaining notes are on the crystal's structure and ground state.", "The crystal's relaxation began in space group Amm2 with 10 atoms in the primitive cell, and didn't keep that symmetry."]}, "run_times": {"this_property": ["Our DFT code, r²SCAN single point with density of states (20 atoms, 280 k-points, 1,512-point k-mesh for the density of states, spin-polarised): 7.3 min on 16 vCPUs (AMD EPYC)."]}}